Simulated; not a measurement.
{"material": "amorphous Ta₇₀Hf₂₂Nb₈ oxide", "family": "optical oxide films and glasses", "design": {"base": "Ta", "second": "Hf", "second_percent": 22, "third": "Nb", "third_percent": 8, "fourth": null, "fourth_percent": 0}, "nominal_atomic_percent": {"Hf": 6.49, "Nb": 2.36, "O": 70.5, "Ta": 20.65}, "method": "One cell of this glass, which learned potentials quenched from the melt and DFT then relaxed. One cell's values scatter about the glass's. Springs kept the hot anions from pairing. So fast a quench leaves more disorder than a real glass has, and the composition may really crystallise or unmix. VASP then calculated the cells in r²SCAN+rVV10 at one k-point, without spin. A cell counts as relaxed if no force is over 0.15 eV/Å. A learned potential proposes how the ions follow a strain or a field, and directions in which it slides are pinned. That can leave one cell's modulus a fifth too high. The moduli are Voigt's averages, an upper bound. Neighbours are counted within 1.32 times the cation's usual distance to its three nearest anions, and their means are over the cations. The mean bond length averages each kind of bond's median. The formation energy is from the elements' crystals and molecules, whose runs had their own cutoff and k-meshes, with no correction. The electrons' responses are plain r²SCAN's. The spectrum is of independent electrons on a finer mesh, with the empty bands raised by HSE06's shift. Tauc's line is fitted where α is 30,000 to 200,000 per cm, and no gap is given where it ends well below the cells' lowest transitions. The index is at 633 nm, from ε∞ in a finite field, with that spectrum's dispersion.", "check_against_measurements": {"summary": "Against measurements on dense films and bulk glasses of oxides and oxynitrides, this method's mean error, and its root-mean-square error in a change, were: density 1% low and 5% (45 cases); Young's modulus 18% low and 21% (29 cases); index 1% high and 3% (34 cases); dielectric constant κ 3% low and 37% (76 cases); Tauc gap 13% low and 23% (31 cases, and 1 with no value). Over amorphous materials of all sorts, they were 1% high and 2% for 50 bond lengths, and 1% high and 13% for 53 coordination numbers. No formation energy or thermal conductivity was compared.", "properties": {"density": {"bar": "met", "least_change_taken_as_resolved": "12%"}, "Young's modulus": {"bar": "missed, with an error in a change of 21% (23% among films), against a bar of 11% and 64% for predicting no change", "least_change_taken_as_resolved": "26%"}, "refractive index": {"bar": "missed, with an error in a change of 4.1% among films, against a bar of 3.5% and 19% for predicting no change", "least_change_taken_as_resolved": "7%"}, "dielectric constant κ": {"bar": "missed, with an error in a change of 37% (45% among films), against a bar of 15% and 90% for predicting no change", "least_change_taken_as_resolved": "57%"}, "Tauc gap": {"bar": "missed, with an error in a change of 23%, against a bar of 9% and 39% for predicting no change", "least_change_taken_as_resolved": "26%"}, "mean bond length": {"bar": "missed, with an error in a change of 2.7% among films, against a bar of 2% and 22% for predicting no change", "least_change_taken_as_resolved": "4%"}, "mean coordination number": {"bar": "missed, with an error in a change of 13% (15% among films), against a bar of 10% and 69% for predicting no change", "least_change_taken_as_resolved": "17%"}}}, "atoms_in_the_cell": {"Hf": 6, "Nb": 3, "O": 72, "Ta": 21}, "density_g_per_cm3": 7.385, "youngs_modulus_gpa": 84.03, "mean_coordination": 5.533, "mean_bond_length_angstrom": 1.973, "formation_energy_ev_per_atom": -3.111, "static_dielectric_constant": 18.144, "refractive_index": 2.085, "tauc_gap_ev": 4.697, "bulk_modulus_gpa": 70.752, "shear_modulus_gpa": 32.268, "electronic_dielectric_constant": 4.175, "hse06_gap_between_levels_at_gamma_ev": 4.678, "failures": [], "structure_from_the_learned_potential": {"cubic_cell_side_angstrom": 11.304, "positions_angstrom": {"Hf": [[9.929, 7.252, 4.936], [1.627, 0.521, 0.009], [5.975, 10.382, 10.684], [5.839, 6.124, 5.825], [5.046, 1.271, 8.208], [3.912, 5.279, 2.723]], "Nb": [[3.968, 10.703, 4.793], [10.831, 0.186, 2.689], [3.075, 10.043, 8.249]], "O": [[10.093, 6.047, 6.482], [2.044, 4.813, 1.878], [4.224, 10.965, 6.974], [0.034, 11.11, 0.925], [10.316, 10.833, 7.147], [4.022, 7.132, 1.708], [1.957, 10.395, 9.832], [4.808, 5.034, 0.645], [7.06, 7.056, 10.564], [0.35, 8.203, 5.562], [7.371, 9.503, 3.258], [9.898, 9.825, 2.666], [1.963, 4.947, 7.297], [0.448, 2.402, 6.921], [7.181, 2.336, 1.392], [5.193, 2.649, 9.763], [4.458, 6.612, 9.87], [2.88, 6.273, 4.161], [9.083, 4.542, 9.229], [5.716, 5.735, 3.58], [5.995, 8.175, 5.562], [1.203, 3.359, 4.373], [3.247, 2.188, 7.884], [6.382, 1.762, 6.846], [9.134, 7.173, 8.765], [6.465, 1.866, 3.915], [4.416, 10.99, 9.463], [9.164, 1.537, 7.921], [4.143, 9.546, 3.17], [1.4, 1.324, 2.385], [11.236, 0.455, 4.616], [9.757, 8.082, 0.174], [9.148, 7.152, 2.903], [4.044, 0.78, 3.232], [6.808, 0.631, 9.398], [8.007, 3.941, 3.648], [10.529, 4.031, 2.477], [3.11, 8.223, 8.24], [4.508, 2.612, 1.299], [9.383, 10.212, 9.429], [0.261, 6.4, 3.86], [5.762, 10.887, 4.901], [9.544, 1.433, 2.552], [7.911, 6.307, 4.861], [9.72, 2.859, 0.244], [0.221, 0.79, 9.731], [7.525, 10.566, 6.787], [1.474, 10.53, 7.415], [0.531, 3.533, 9.486], [1.668, 8.126, 0.536], [4.824, 8.812, 0.136], [7.681, 9.532, 0.389], [2.973, 10.664, 0.934], [0.072, 8.716, 9.418], [8.922, 8.874, 5.364], [3.024, 9.094, 5.424], [8.197, 4.944, 1.378], [8.357, 3.919, 6.606], [4.225, 6.164, 7.001], [2.67, 0.851, 5.224], [6.993, 6.17, 7.437], [10.952, 5.682, 0.029], [5.907, 4.136, 5.634], [8.939, 1.736, 5.304], [5.87, 0.009, 1.155], [1.441, 6.537, 9.511], [6.883, 7.265, 1.766], [3.123, 4.443, 9.477], [1.698, 8.79, 2.964], [7.0, 9.366, 9.224], [3.727, 3.447, 3.621], [2.546, 2.267, 10.927]], "Ta": [[3.138, 6.233, 8.525], [0.377, 7.443, 10.765], [4.018, 3.427, 10.891], [8.462, 8.744, 1.933], [8.248, 0.006, 8.322], [5.402, 6.913, 0.178], [1.747, 3.298, 8.022], [1.856, 7.877, 4.556], [0.726, 4.722, 3.175], [8.698, 5.471, 7.572], [0.088, 10.506, 8.807], [5.644, 1.481, 2.23], [3.22, 8.977, 1.646], [7.573, 5.858, 3.006], [2.518, 2.013, 3.767], [10.434, 1.188, 6.207], [8.714, 3.198, 1.967], [7.164, 9.514, 5.198], [7.173, 2.795, 5.465], [8.419, 8.312, 9.995], [10.393, 4.153, 10.453]]}}, "structure_relaxed_by_dft": {"cubic_cell_side_angstrom": 11.232, "positions_angstrom": {"Hf": [[9.897, 7.195, 4.895], [1.6, 0.504, 0.09], [5.924, 10.377, 10.639], [5.806, 6.083, 5.754], [5.017, 1.278, 8.168], [3.951, 5.011, 2.586]], "Nb": [[3.946, 10.582, 4.771], [10.77, 0.109, 2.673], [3.027, 10.014, 8.2]], "O": [[10.061, 5.988, 6.442], [2.089, 4.623, 1.728], [4.224, 10.895, 6.948], [11.198, 10.952, 0.895], [10.233, 10.755, 7.095], [4.022, 7.001, 1.679], [1.93, 10.321, 9.794], [4.886, 5.024, 0.538], [7.064, 7.041, 10.473], [0.399, 8.101, 5.544], [7.348, 9.538, 3.193], [9.889, 9.667, 2.715], [1.921, 4.973, 7.226], [0.467, 2.413, 6.879], [7.077, 2.374, 1.41], [5.166, 2.636, 9.75], [4.433, 6.63, 9.755], [2.759, 6.033, 3.972], [8.996, 4.546, 9.205], [5.682, 5.614, 3.517], [5.965, 8.125, 5.435], [1.099, 3.325, 4.33], [3.25, 2.213, 7.814], [6.425, 1.717, 6.852], [9.097, 7.183, 8.671], [6.376, 1.863, 3.916], [4.355, 10.963, 9.427], [9.153, 1.578, 7.867], [4.187, 9.434, 3.145], [1.362, 1.264, 2.318], [0.01, 0.49, 4.57], [9.667, 8.066, 0.207], [9.087, 7.088, 2.882], [3.936, 0.746, 3.195], [6.759, 0.665, 9.376], [7.999, 3.879, 3.664], [10.498, 4.013, 2.439], [2.992, 8.185, 8.144], [4.408, 2.91, 1.498], [9.305, 10.233, 9.396], [0.242, 6.391, 3.749], [5.724, 10.857, 4.865], [9.438, 1.337, 2.543], [7.872, 6.231, 4.839], [9.661, 2.773, 0.252], [0.229, 0.84, 9.719], [7.478, 10.5, 6.723], [1.46, 10.587, 7.372], [0.534, 3.541, 9.452], [1.667, 8.025, 0.567], [4.806, 8.776, 0.155], [7.615, 9.533, 0.377], [2.945, 10.546, 0.936], [0.025, 8.699, 9.394], [8.881, 8.805, 5.333], [3.065, 8.936, 5.392], [8.172, 4.879, 1.362], [8.329, 3.888, 6.587], [4.165, 6.18, 6.879], [2.63, 0.759, 5.241], [6.925, 6.137, 7.388], [10.862, 5.654, 0.08], [5.866, 4.091, 5.64], [8.897, 1.691, 5.24], [5.713, 0.152, 1.106], [1.399, 6.498, 9.438], [6.86, 7.238, 1.751], [3.1, 4.435, 9.398], [1.728, 8.726, 2.986], [6.934, 9.35, 9.134], [3.644, 3.356, 3.804], [2.582, 2.213, 10.918]], "Ta": [[3.096, 6.247, 8.428], [0.358, 7.391, 10.714], [3.969, 3.454, 10.816], [8.415, 8.672, 1.891], [8.173, 0.071, 8.243], [5.398, 6.892, 0.139], [1.745, 3.323, 7.976], [1.88, 7.71, 4.518], [0.803, 4.709, 3.096], [8.646, 5.467, 7.539], [0.072, 10.493, 8.786], [5.512, 1.576, 2.266], [3.242, 8.855, 1.644], [7.549, 5.786, 2.974], [2.409, 1.943, 3.813], [10.401, 1.184, 6.167], [8.688, 3.108, 1.976], [7.14, 9.474, 5.117], [7.168, 2.783, 5.454], [8.376, 8.338, 9.898], [10.305, 4.118, 10.422]]}}, "run_times": ["melt and quench on the learned potential PET-MAD-S 1.6 (with VASP's single points, to correct its pressure), 6 runs (98 to 102 atoms): 5,066 to 7,102 s each on 4 vCPUs (AMD EPYC).", "r²SCAN+rVV10 relaxation in VASP, 6 runs (98 to 102 atoms): 432 to 2,226 s each on 16 vCPUs (AMD EPYC, Intel Xeon).", "r²SCAN response to a field in VASP, 4 runs (98 to 102 atoms): 1,561 to 3,405 s each on 16 vCPUs (AMD EPYC, Intel Xeon).", "r²SCAN response to a field in VASP (again, by damped steps, as the Born charges had missed their sum rule) (98 atoms): 2,816 s on 16 vCPUs (Intel Xeon).", "r²SCAN+rVV10 force constants in VASP, 4 runs (98 to 102 atoms): 712 to 918 s each on 16 vCPUs (AMD EPYC, Intel Xeon).", "r²SCAN+rVV10 elastic constants in VASP, 6 runs (98 to 102 atoms): 913 to 2,507 s each on 16 vCPUs (AMD EPYC, Intel Xeon).", "HSE06 levels in VASP, 4 runs (98 to 102 atoms): 233 to 350 s each on 16 vCPUs (Intel Xeon).", "r²SCAN optical spectrum in VASP, 4 runs (98 to 102 atoms): 482 to 874 s each on 16 vCPUs (AMD EPYC, Intel Xeon)."]}